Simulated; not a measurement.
{"formula": "Y3Al5O12", "space_group": "Ia-3d", "property": "the elastic constants, and the bulk, shear and Young's moduli", "method": {"name": "small strains, starting from the crystal as relaxed in PBEsol", "program": "our DFT code", "run_in": "PBEsol", "as_run": ["Our DFT code strained the relaxed crystal, in PBEsol."], "in_general": "The cell is strained slightly along each independent direction, its atoms are relaxed, and the elastic constants are read from the stresses, in the ground state's own method and magnetic order. The moduli are Hill's means for a dense polycrystal at 0 K. They say how a perfect crystal gives at first, and nothing of when it yields or breaks. Our DFT code, VASP or ABINIT gives the forces and stresses, and our own scripts fit the constants to them. Outside our DFT code they also relax the atoms, and they correct VASP's stress for its cutoff."}, "notes": ["Our DFT code strained the relaxed crystal, in PBEsol."], "structure": {"cell": {"a": 11.992}, "sites": [["Y", "24c", 0.125, 0, 0.25], ["Al", "16a", 0, 0, 0], ["Al", "24d", 0.375, 0, 0.25], ["O", "96h", 0.0301, 0.0513, 0.649]], "relaxed_in": "PBEsol", "starting_structure": "a measured one from the Crystallography Open Database"}, "values": {"bulk_modulus_in_GPa": 181, "shear_modulus_in_GPa": 106, "Young's_modulus_in_GPa": 266}, "notes_on_the_results": {"notes": ["Elastic constants in GPa (atoms relaxed under strains of about 1%): C₁₁ = 320, C₁₂ = 111, C₄₄ = 107.", "A polycrystal, by Hill's mean: bulk modulus 181 GPa, shear modulus 106 GPa, Young's modulus 266 GPa, Poisson's ratio 0.25."]}, "run_times": {"this_calculation": ["Our DFT code, PBEsol relaxation in a fixed cell for the elastic constants, 2 runs (80 atoms, 3×3×3 k-mesh, 5 steps): 21 to 22 s each on 16 vCPUs (AMD EPYC)."]}}